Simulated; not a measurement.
{"formula": "InP", "space_group": "F-43m", "property": "point defect", "of": {"defect": "Er on In's site"}, "method": {"name": "HSE06 supercell at one k-point, with the atoms relaxed from where r²SCAN+rVV10 left them after a search in PBEsol, and corrected for its size, with r²SCAN+rVV10's changes of energy in a larger supercell of 128 atoms, with the 4f electrons of Er held in the core, as many as Er³⁺ has", "program": "VASP 6.6.1, with our DFT code for the band gap and the permittivities, and pydefect 0.10.1 for the correction", "known_error": "This sort of defect wasn't checked systematically, but donors' levels deeper than 0.1 eV were 0.3 eV from measured ones on average, and anion vacancies' 0.5 eV; any level at which the 4f shell of Er gains or loses an electron is missing, and so is any charge that needs one; those tests had no larger supercell and no relaxation in the hybrid. This method failed a later check on impurities of many sorts, though it would have passed without the cases in Ge. It missed 11 of 52 measured levels, and we allowed at most a fifth. With each missed one put at a band edge, it was off by 17% of the gap on average, and a guess of mid-gap by 24%. That leaves out 54 more, which it hadn't settled or hadn't been run for. Of the 33 in hosts other than Ge it missed 2, and was off by 9%, against that guess's 24%."}, "notes": ["Charges from +2 to −2 were calculated, in a supercell of 54 atoms whose images lie 12.5 Å apart. There, at one mean-value k-point, away from Γ, VASP relaxed 17 defect structures with PBEsol, and then, with r²SCAN+rVV10, the best at each charge that the defect held. A relaxation stops, often at its first step in the second functional, once it is predicted to gain under 4 meV more in the first or 8 meV in the second, and that gain is counted. One that runs out of steps may have up to 50 meV left. The size correction (after Kumagai and Oba) uses a static permittivity of 12.5.", "The 4f electrons of Er are held in the core, so any band edge, level or trapping that they would bring is left out.", "An electron that might trap itself beside it wasn't sought. Only the nearest neighbours are listed, so longer bonds may be left out."], "caution": "The crystal's structure or ground state is in some doubt; see the notes after the results.", "structure": {"cell": {"a": 5.886}, "sites": [["In", "4a", 0, 0, 0], ["P", "4c", 0.25, 0.25, 0.25]], "relaxed_in": "r²SCAN+rVV10", "starting_structure": "a measured one from the Crystallography Open Database"}, "values": {"host_band_gap_eV": 1.42, "stable_charges": [0], "transition_levels": []}, "ground_state": {"method": "r²SCAN+rVV10", "program": "our DFT code", "energy_above_hull_meV_per_atom": 0, "magnetic_order": "none"}, "notes_on_the_results": {"notes": ["VASP then relaxed the perfect cell and two of the defect's structures in HSE06, on the same lattice but without dispersion forces. The perfect cell's atoms hardly moved. The valence-band top is the perfect cell's highest level, moved by r²SCAN's step from its k-point to the true top, and the gap of 1.4 eV is HSE06's by our DFT code.", "With r²SCAN+rVV10, VASP also relaxed the states that are stable or nearly so in a larger supercell, of 128 atoms whose images lie 16.6 Å apart, and corrected them likewise. That changed their energies by 0.00 eV at 0. HSE06 wasn't run in that cell, and its energies at those charges are given the same changes.", "The defect is neutral at every Fermi level, with no level found in the gap. No positive state was found to be stable in the gap. No negative state was found to be stable in the gap.", "Counting from the valence-band top, the study from r²SCAN+rVV10's energies, in the same gap, has no level in the gap.", "At a charge of 0, it has 4 P at 2.64 Å, where In had 4 P at 2.55 Å.", "The defect's own relaxation in HSE06 gained 0.06 eV at +2 and 0.00 eV at 0.", "The functionals r²SCAN+rVV10, HSE06 and DD-RSH-CAM agree that this defect stays neutral, with no donor or acceptor level. These results aren't independent: each hybrid starts from r²SCAN+rVV10's structures and spins and tries no other charge, and r²SCAN+rVV10 takes HSE06's band edges.", "Across a series of dopants on In's site in this crystal, r²SCAN+rVV10, HSE06 and DD-RSH-CAM mostly agree on the trend of the levels that all three give as values. Among 12 dopants, 31 pairs of those levels have the same charges and lie at least 5% of the gap apart in some functional, and all three put 28 of these pairs in the same order. That leaves out any level that one of them doesn't settle, on which they may agree less. On whether a dopant can turn positive, negative, both or neither anywhere in the gap, they agree for 19 of the 21 whose stable charges all three give.", "The remaining notes are on the crystal's structure and ground state.", "At its size, the gap in r²SCAN+rVV10 is typically 20 to 40% too narrow, by our tests, and can be under half the real one."]}, "run_times": {"this_property": ["Our DFT code, r²SCAN single point, 2 runs (2 atoms): 2 s (6×6×6 k-mesh) and 3 s (9×9×9 k-mesh) on 4 vCPUs (Intel Xeon).", "Our DFT code, r²SCAN single point with band energies, 3 runs (2 atoms): from 4 s (7×7×7 k-mesh, bands at 4 k-points) to 7 s (6×6×6 k-mesh, bands at 45 k-points) on 4 vCPUs, summing to 17 s.", "Our DFT code, HSE06 single point with band energies (2 atoms, 7×7×7 k-mesh, bands at 2 k-points): 11 s on 16 vCPUs (AMD EPYC).", "Our DFT code, r²SCAN DFPT Γ-point phonons, permittivity and Born charges with their ground state (2 atoms, 432 k-points, 2,000-point k-mesh for the density and further k-points of its own for the field's response): 14 s on 4 vCPUs (AMD EPYC).", "pydefect, finite-size charge corrections, 15 runs: 1 to 3 s each on 4 vCPUs (AMD EPYC), summing to 29 s.", "Its runs, timed or not, include those on the perfect crystal, and the semilocal search for the defect's structures."]}}